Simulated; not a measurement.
{"formula": "RhPd2In3", "space_group": "P4/mmm", "property": "electric field gradients and quadrupole couplings", "method": {"name": "r²SCAN", "program": "our DFT code", "known_error": "In our tests on 74 crystals, none a known magnet or with a U, 83 quadrupole couplings lay typically 10% from the measured ones, but small ones can be far off, and in four salts with nearly degenerate d orbitals Fe's Mössbauer splittings were mostly 1.6 to 3 times too large."}, "notes": ["The gradients are for atoms at rest. Vzz is the tensor's principal value of largest size. A coupling is the size of eQVzz/h, for the isotope's tabulated quadrupole moment Q (Stone, IAEA, INDC(NDS)-0833, 2021). A site's number counts its element's sites in the structure's order.", "Spin–orbit coupling is left out, which can move the gradients at and beside In. In our tests it moved some heavy elements' by next to nothing, and Bi's in Bi₂Se₃ by over half.", "The gradient at Pd is what is left of large parts that cancel. In our repeats of gradients over 0.3 × 10²¹ V/m² that passed our other checks, our DFT code's and VASP's sizes differed by over a quarter at 3 of 36 sites of Pd and 12 of 55 of Pt.", "The gradients are those of the magnetic state, whose order, uneven filling of the orbitals or slight distortion can give a site a gradient or an asymmetry that the structure's symmetry forbids. Where it makes a site's atoms differ, the largest is given. An NQR line leaves out the hyperfine field of that order, which would split it."], "caution": "Some of these results are doubtful; see the notes after them.", "structure": {"cell": {"a": 3.201, "c": 10.024}, "sites": [["Rh", "1a", 0, 0, 0], ["Pd", "2g", 0, 0, 0.3291], ["In", "1d", 0.5, 0.5, 0.5], ["In", "2h", 0.5, 0.5, 0.162]], "relaxed_in": "r²SCAN", "starting_structure": "a calculated one from the Alexandria database"}, "values": {"sites": {"Rh": {"Vzz_1e21_V_per_m2": 0.5, "asymmetry": 0.0}, "Pd": {"Vzz_1e21_V_per_m2": 0.97, "asymmetry": 0.0, "isotope": "105Pd", "quadrupole_coupling_size_MHz": 15.5, "highest_NQR_line_MHz": 4.65}, "In1": {"Vzz_1e21_V_per_m2": -2.18, "asymmetry": 0.0, "Vzz_axis": "along c", "isotope": "115In", "quadrupole_coupling_size_MHz": 40.6, "highest_NQR_line_MHz": 6.77}, "In2": {"Vzz_1e21_V_per_m2": 0.22, "asymmetry": 0.0, "Vzz_axis": "along c", "isotope": "115In", "quadrupole_coupling_size_MHz": 4.11, "highest_NQR_line_MHz": 0.684}}}, "ground_state": {"method": "r²SCAN", "program": "our DFT code", "energy_above_hull_meV_per_atom": 14, "magnetic_order": "ferromagnetic", "kind_of_order_is_decided_in_this_method": false}, "notes_on_the_results": {"notes": ["At In2, a coarser mesh of k-points changes the gradient by 16%.", "By Löwdin's projections, In1's p orbital along the axis of Vzz holds 0.75 electrons, and the two across it 0.71 each on average; In2's p orbital along the axis of Vzz holds 0.71 electrons, and the two across it 0.71 each on average. These counts move charge from anions to cations, so they compare only between sites with like neighbours, and to about 0.03 electron. In our tests an imbalance of under 0.2 electron followed the gradient poorly.", "At Rh and Pd, a coarser mesh of k-points may change the gradient by up to a quarter, or by 0.04 × 10²¹ V/m² where it is small.", "The remaining notes are on the crystal's structure and ground state.", "The magnetic order is undecided, since the lowest states are too close to rank with confidence. DFT often gives a metal weak moments that the real one lacks, so this one's may not be real."]}, "run_times": {"this_property": ["Our DFT code, r²SCAN single point with electric field gradients, 2 runs (6 atoms, spin-polarised): 34 s (1,800 k-points) and 54 s (3,888 k-points) on 16 vCPUs (AMD EPYC).", "Our DFT code, r²SCAN single point (6 atoms, 968 k-points, spin-polarised): 63 s on 4 vCPUs (AMD EPYC).", "Together these used 28 vCPU-minutes."]}}